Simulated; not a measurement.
{"series": "Films of MoIr3 (space group P6_3/mmc) with diffuse faces", "what_changes": "the face and the current's direction", "about": "These values are gathered from the members' own records, and the series may have further members that aren't given here. A pair of members is compared in the methods that have both. The methods disagree on it if two put it in opposite orders, each by more than any stated margin, and it's otherwise too close to tell if one is within that margin. Signs are counted likewise. A percentage is null where the mean size is within the margin. Agreement between methods doesn't show that they're right.", "quantities": [{"quantity": "the resistivity at 10 nm and 295 K, in µΩ cm", "methods_and_checks": ["Plane-wave PAW DFT, on perfect crystals, each at its functional's own 0 K lattice. Each film or square line is a flawless single crystal at 295 K, with the bulk's bands, and with walls that are assumed to scatter every electron diffusely. Grain boundaries, liners, surface states and confinement are left out, so the narrowest widths only show that model's limit. It's solved in the relaxation-time approximation, in which each state takes the transport time of the nearest patch of the Fermi surface in the bulk's full Boltzmann solution for scattering by phonons. A mean is over 192 evenly spread orientations, as for long grains in series. This model passed its lab check on elemental metals' films. With diffuse faces the main method differed from 16 measured rises in resistivity of thin single-crystal films, of 6 elemental metals and nearly all from one laboratory, by 39% on average (12 too low), where our limit for passing is 50%, and gave about half of the one magnet's. It differed from 12 less certain values by a factor of 1.5 on average. An earlier study of this model missed a stricter limit on more films. Lines are unchecked. No compound has a firm check. The indices count a conventional cell whose a, b and c are 5.50, 5.50 and 4.39 Å."], "members": [{"member": "(0001), with the current along [11-20]", "r²SCAN": 18.0, "PBEsol": 16.5, "RPBE": 19.1, "r²SCAN with spin–orbit coupling": 20.8}, {"member": "(0001), with the current at right angles to [11-20]", "r²SCAN": 18.0, "PBEsol": 16.5, "RPBE": 19.1, "r²SCAN with spin–orbit coupling": 20.8}, {"member": "(10-10), with the current along [0001]", "r²SCAN": 17.4, "PBEsol": 16.2, "RPBE": 18.4, "r²SCAN with spin–orbit coupling": 19.7}, {"member": "(10-10), with the current at right angles to [0001]", "r²SCAN": 19.9, "PBEsol": 18.4, "RPBE": 21.0, "r²SCAN with spin–orbit coupling": 23.0}, {"member": "(11-20), with the current along [0001]", "r²SCAN": 17.4, "PBEsol": 16.2, "RPBE": 18.5, "r²SCAN with spin–orbit coupling": 19.7}, {"member": "(11-20), with the current at right angles to [0001]", "r²SCAN": 19.9, "PBEsol": 18.5, "RPBE": 21.0, "r²SCAN with spin–orbit coupling": 22.7}, {"member": "(10-11), with the current along [-12-10]", "r²SCAN": 19.3, "PBEsol": 17.9, "RPBE": 20.4, "r²SCAN with spin–orbit coupling": 22.3}, {"member": "(10-11), with the current at right angles to [-12-10]", "r²SCAN": 21.0, "PBEsol": 19.7, "RPBE": 22.1, "r²SCAN with spin–orbit coupling": 23.9}], "agreement": {"margin": 0.2, "all methods": {"on_each_member's_sign": {"agree": 8, "disagree": 0}, "on_each_pair's_order": {"agree": 25, "disagree": 0, "too_close_to_tell": 3}}, "PBEsol against r²SCAN": {"on_each_member's_sign": {"agree": 8, "disagree": 0}, "on_each_pair's_order": {"agree": 25, "disagree": 0, "too_close_to_tell": 3}, "mean_difference": -1.38, "mean_absolute_difference_as_percent_of_the_mean_size": 7.3, "mean_absolute_difference_in_changes_between_members_as_percent_of_their_mean_size": 9.4}, "RPBE against r²SCAN": {"on_each_member's_sign": {"agree": 8, "disagree": 0}, "on_each_pair's_order": {"agree": 25, "disagree": 0, "too_close_to_tell": 3}, "mean_difference": 1.09, "mean_absolute_difference_as_percent_of_the_mean_size": 5.8, "mean_absolute_difference_in_changes_between_members_as_percent_of_their_mean_size": 1.6}, "r²SCAN with spin–orbit coupling against r²SCAN": {"on_each_member's_sign": {"agree": 8, "disagree": 0}, "on_each_pair's_order": {"agree": 25, "disagree": 0, "too_close_to_tell": 3}, "mean_difference": 2.75, "mean_absolute_difference_as_percent_of_the_mean_size": 14.6, "mean_absolute_difference_in_changes_between_members_as_percent_of_their_mean_size": 21.0}}}]}